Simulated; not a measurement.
{"property": "formation energy and charge levels of a defect in a 2D semiconductor or insulator", "host": "monolayer SnS₂ (1T)", "formula": "SnS2", "defect": "an interstitial of Ni inside the layer", "symbol": "Ni_i", "series": ["Interstitials in monolayer SnS₂, with what is put in changing", "Monolayers with Ni as an interstitial, with the host changing"], "method": "Plane-wave PAW DFT in our DFT code, on a free-standing monolayer that repeats only in its plane, with no symmetry and no vibrations. r²SCAN+rVV10 made 101 rough relaxations in a cell of 36 sites at one k-point, from different sites, remade bonds, random moves and net spins, and from the lowest neutral shapes among 120 relaxations in the learned potential PET-MAD and in another. r²SCAN+rVV10 relaxed the lowest few at each charge in the main cell of 108 sites at Γ, and HSE06, which has no dispersion here, relaxed the lowest few of those, and each charge's shape at the next. r²SCAN+rVV10 also tried HSE06's lowest. rev-vdW-DF2 relaxed only r²SCAN+rVV10's lowest, or failing that HSE06's. Each of these three functionals has its own lattice, which is held. Forces were brought under 0.025 eV/Å. The charges from −2 to +2 were tried. The screened hybrid is a single point on HSE06's structure. It is r²SCAN with a share of exact exchange that follows the sheet's calculated screening, from 13% at short range to 100% at long range. Spin–orbit coupling is only in the values that name it, which are single points with any moment along the normal. Each listed charge's lowest state in the main cell was tested by our DFT code's search for lower electronic states. A charged cell is corrected to a lone defect by our own form of the dielectric-slab correction (after Komsa and others, Phys. Rev. X 4, 031044), with r²SCAN+rVV10's static polarisabilities and the far atoms' potentials. The large cell has 192 sites.", "lab_check_and_known_error": "This kind missed its lab check for levels, sites and ionisation energies, and passed it for the type of doping. The levels were measured by tunnelling in Mo and W dichalcogenides on substrates, while these sheets are free, and are themselves uncertain by 0.1 to 0.35 eV. With spin–orbit shifts added, HSE06's one-electron levels missed 21 measured depths by 0.30 eV on average (14% of the gap, against a mark of 10%), mostly by being shallower, and ordered 87% of clearly different pairs rightly. Its charge transition levels missed 12 by 0.29 eV (15%), the screened hybrid's by 0.27 (14%), and both ordered only 55% rightly. HSE06 had the measured type of doping in 24 of 26 cases, and the site, shape or spin in 10 of 14, some of them measured on thicker crystals, and two hosts' ionisation energies missed by 3% on average. Before doubtful measurements were set aside those were 25 of 29, 10 of 15 and, for three hosts, 6%. No formation energy was checked against a measurement. In r²SCAN+rVV10, and mostly in Mo and W dichalcogenides, a cell about twice as large moved formation energies and levels by 0.02 eV on average (under 1% of the mean energy or gap), though a shallow carrier's can move by 0.2. In that functional VASP repeated 49 formation energies to 0.02 eV on average (0.7% of their mean size), and 99 levels to under 0.01 eV (0.3% of the gap). In 59 cases from across this kind, a search with three times the starts found an HSE06 state that was over 0.1 eV lower (4% of a typical gap) at 10 of 195 charges, by up to 0.85 eV, though at none in a Mo or W dichalcogenide.", "definitions": "A defect counts as named while its guests stay near their sites and no other atom leaves its own by most of a bond. Other defects of the same atoms, such as swaps, weren't searched in full. Charge transition levels are thermodynamic, between the lowest shapes and spins found at each charge, and include the weakly screened energy of charging a sheet in vacuum. Of the band gaps, only the screened hybrid's and G₀W₀'s have that energy too, so a level just beyond another method's edge (a negative depth) can be inside a free sheet's gap. The screened hybrid's depths can be a few tenths of an eV too large, as its gap is mostly wider than G₀W₀'s and lacks spin–orbit coupling. A substrate or a dielectric would narrow the gap, and make donors and acceptors shallower. A carrier spreads over the cell if its mean weight on the outer half of the atoms is over 60% of that on all. A charge that is only such a carrier isn't counted, and a method that doesn't hold a charge has no value for its levels. A defect that is positive at mid-gap acts as a donor, and one that is negative as an acceptor, while a neutral one may still be a deep trap. There two charges are given where a level lies within 0.1 eV, and a neutral defect's spread carrier counts as given up. The screening length is 2π times the in-plane polarisability. One-electron levels are Kohn–Sham eigenvalues above that method's valence band, aligned by the far atoms with no charge correction. They're among the ten bands on either side of the last filled one, less those that spread over the cell. Without spin or spin–orbit coupling each holds two electrons. HSE06's solid reservoirs have r²SCAN+rVV10's cells, which are scaled to its own minimum unless they hold layers, chains or molecules. In a limit that is rich in one of the host's elements, the monolayer sets the other's, and no further compound is considered. A method in which the monolayer is unstable against its elements has no such limits. Heights count from the bent sheet, and nearest atoms are in Å from the defect's middle, with z along the normal. Moments are Hirshfeld's. A small v is a vacancy.", "notes": ["The functionals differ over magnetic metals, and HSE06 suits them least, so formation energies from metallic Ni are less sure, though the levels don't rest on that. In HSE06, r²SCAN+rVV10 and rev-vdW-DF2 that metal has 0.9, 0.7 and 0.6 μB, and a cohesion of 3.4, 4.8 and 4.9 eV an atom.", "In HSE06 and r²SCAN+rVV10 neutral Ni_i is metastable, since the same atoms are lower as another defect, which is described at the end. No barrier between them was calculated, and no other neutral value is of that form.", "At the charge +1 the atoms ended in HSE06 as another defect than when neutral, or didn't settle, so the levels and the stable charges leave it out.", "At the charge -1, r²SCAN+rVV10 didn't hold a further electron at the defect.", "At the charge -2, r²SCAN+rVV10 didn't hold a further electron at the defect."], "host_values": {"lattice_constants_Å": {"HSE06": [3.66], "r²SCAN+rVV10": [3.655], "rev-vdW-DF2": [3.683]}, "bonds_in_HSE06_Å": {"Sn–S": [2.56]}, "band_gap_eV": {"HSE06": 2.52, "screened hybrid": 3.58, "r²SCAN+rVV10": 1.95, "rev-vdW-DF2": 1.48, "r²SCAN+rVV10 with spin–orbit coupling": 1.96, "G₀W₀ from r²SCAN, on HSE06's structure": 3.38}, "valence_band_from_the_vacuum_eV": {"HSE06": -7.44, "screened hybrid": -8.03, "r²SCAN+rVV10": -7.11, "rev-vdW-DF2": -6.95, "r²SCAN+rVV10 with spin–orbit coupling": -7.11}, "static_screening_length_in_r²SCAN+rVV10_Å": 46.2, "carriers_trapped_by_the_perfect_sheet": {"about": "In the same cells and methods, the sheet with no defect was searched for a pair of holes or of electrons that traps itself, from joined atoms and broken bonds, and in HSE06 for a single carrier, from a few distortions. A positive depth means that they are lower trapped than in the band, and a negative one that the state is metastable. No barrier to trapping was calculated, and none of this was checked against a measurement.", "states": [{"carriers": "two holes", "structure_in_HSE06": "Of the host's atoms, these have drawn together: S–S from 3.66 to 2.11 Å. Of the host's atoms, these have drawn apart: S–Sn from 2.56 to 3.73 Å and S–Sn from 2.56 to 3.74 Å. The sheet bends by 0.2 Å across the cell.", "transition": "(+2/0)", "above_the_valence_band_eV": {"HSE06": 0.08, "screened hybrid": 0.51, "r²SCAN+rVV10": -0.37}}]}, "formation_energy_eV_per_formula_unit": {"HSE06": -1.36, "r²SCAN+rVV10": -1.38, "rev-vdW-DF2": -1.11}}, "formation_energy_when_neutral_eV": {"caution": "Some of these results are doubtful; see the notes after them.", "from fcc Ni": {"HSE06": 1.18, "r²SCAN+rVV10": 1.29, "rev-vdW-DF2": 1.03, "r²SCAN+rVV10 in the large cell": 1.29}, "notes_on_the_results": {"caution": ["At the charge 0 the same atoms were 0.8 eV lower as another defect, in HSE06, which isn't counted."]}}, "energy_released_as_the_free_neutral_atom_joins_the_sheet_eV": {"HSE06": 2.19, "r²SCAN+rVV10": 3.56, "rev-vdW-DF2": 3.84, "r²SCAN+rVV10 in the large cell": 3.56}, "charge_with_the_Fermi_level_at_mid_gap": {}, "charges_stable_within_the_gap": {"HSE06": [2, 0], "screened hybrid": [2, 0]}, "charge_transition_levels": [{"transition": "(+2/0)", "caution": "Some of these results are doubtful; see the notes after them.", "from_the_vacuum_eV": {"HSE06": -6.34, "screened hybrid": -6.49, "r²SCAN+rVV10": -6.73, "rev-vdW-DF2": -6.95, "r²SCAN+rVV10 with spin–orbit coupling": -6.73, "r²SCAN+rVV10 in the large cell": -6.74}, "above_the_valence_band_eV": {"HSE06": 1.11, "screened hybrid": 1.53, "r²SCAN+rVV10": 0.38, "rev-vdW-DF2": 0.0, "r²SCAN+rVV10 with spin–orbit coupling": 0.38, "r²SCAN+rVV10 in the large cell": 0.38}, "below_the_conduction_band_eV": {"HSE06": 1.42, "screened hybrid": 2.05, "r²SCAN+rVV10": 1.57, "rev-vdW-DF2": 1.49, "r²SCAN+rVV10 with spin–orbit coupling": 1.58, "r²SCAN+rVV10 in the large cell": 1.58}, "notes_on_the_results": {"caution": ["At the charge +2 the same atoms were 0.2 eV lower as another defect, in HSE06, which isn't counted. At the charge 0 the same atoms were 0.8 eV lower as another defect, in HSE06, which isn't counted. The charge +1 is left out, and may be lower than both at this level, which therefore doesn't show a negative U."]}}], "agreement_of_the_methods": "HSE06, r²SCAN+rVV10 and rev-vdW-DF2 agree on the sign of the formation energy from the elements, and span 0.26 eV, or 20% of the largest. From the vacuum, the 4 functionals' (+2/0) levels span 0.61 eV, or 24% of HSE06's gap.", "states": [{"charge": 2, "method": "HSE06", "net_spin_μB": 2, "structure": "One Sn lies 1.30 Å along the normal and 0.50 Å sideways from a site of Sn, with 4 S at 2.36 (×2), 2.40 and 2.51 Å and 1 Ni at 2.92 Å. From it, that site's other neighbours are 2 S at 4.08 Å. One Ni lies 1.29 Å along the normal and 0.63 Å sideways from a site of Sn, with 4 S at 2.23 (×2), 2.39 and 2.53 Å and 1 Sn at 2.92 Å. The sheet bends by 0.4 Å across the cell.", "largest_moments_μB": ["Ni 1.59", "S 0.12", "S 0.07", "S 0.07", "S 0.06"], "Bader_charges_e": ["Sn +1.60", "Ni +0.87"], "one_electron_levels_in_the_gap_eV": {"HSE06": ["2.31: up, empty, 63% on S, 36% on Sn", "2.17: down, empty, 43% on S, 37% on Ni, 21% on Sn", "2.34: down, empty, 58% on S, 32% on Sn, 10% on Ni"], "r²SCAN+rVV10 with spin–orbit coupling": ["0.97: empty", "1.46: empty", "1.73: empty", "1.76: empty"]}, "charge_correction_eV": 2.48, "nearest_atoms": ["Sn 0.47 0.27 1.37", "Ni -0.51 -0.29 -1.32", "S 1.52 0.88 -0.83", "S -1.57 -0.90 0.90", "S 0.19 -2.38 -1.73", "S -1.96 1.35 -1.73", "S -0.04 2.50 1.96", "S 2.14 -1.29 1.96", "Sn -1.73 -3.31 -0.38", "Sn -3.73 0.16 -0.38", "Sn 3.80 -0.06 0.32", "Sn 1.85 3.32 0.32", "S -3.54 -2.04 -1.67", "S 3.65 2.11 1.64", "Sn -1.90 3.29 -0.05", "Sn 1.90 -3.29 -0.05"], "next_states_found": [{"higher_by_eV": {"HSE06": 0.56}, "net_spin_μB": 0, "structure": "One Sn lies 1.18 Å along the normal and 0.52 Å sideways from a site of Sn, with 4 S at 2.36 (×2), 2.46 and 2.53 Å and 1 Ni at 2.60 Å. From it, that site's other neighbours are 2 S at 3.79 Å. One Ni lies 1.07 Å along the normal and 0.62 Å sideways from a site of Sn, with 4 S at 2.15 (×2), 2.25 and 2.40 Å and 1 Sn at 2.60 Å. The sheet bends by 0.3 Å across the cell."}]}, {"charge": 0, "method": "HSE06", "net_spin_μB": 0, "structure": "One Ni lies 0.68 Å from the sheet's middle plane, in line with a site of S on the sheet's far side along the normal, with 4 S at 2.34 (×3) and 2.35 Å and 3 Sn at 2.42 Å.", "Bader_charges_e": ["Ni +0.11"], "one_electron_levels_in_the_gap_eV": {"HSE06": ["0.04: filled, 92% on S, 7% on Sn", "0.23 (×2): filled, 78% on S, 16% on Ni, 6% on Sn", "0.59 (×3): filled, 65% on S, 28% on Ni, 7% on Sn"], "r²SCAN+rVV10 with spin–orbit coupling": ["0.05 (×2): filled", "0.40 (×4): filled", "0.62 (×4): filled", "0.69 (×2): filled"]}, "nearest_atoms": ["Ni 0.00 0.00 -0.61", "S 1.85 -1.09 -1.51", "S -0.02 0.00 1.73", "S -0.04 2.16 -1.52", "S -1.88 -1.07 -1.52", "Sn 1.94 1.13 0.28", "Sn -0.01 -2.27 0.22", "Sn -1.98 1.14 0.18"]}], "lowest_neutral_shapes_of_the_search": [{"method": "r²SCAN+rVV10, roughly, in the small cell", "above_the_lowest_eV": 0.0, "net_spin_μB": 0, "structure": "One Ni lies 0.65 Å from the sheet's middle plane, in line with a site of S on the sheet's far side along the normal, with 4 S at 2.33 (×3) and 2.36 Å and 3 Sn at 2.42 Å."}, {"method": "r²SCAN+rVV10, roughly, in the small cell", "above_the_lowest_eV": 0.71, "net_spin_μB": 2, "structure": "One Ni lies 1.17 Å from the sheet's middle plane, in a hollow, with 3 S at 2.18 (×2) and 2.56 Å and 3 Sn at 2.40 and 2.88 (×2) Å. Of the host's atoms, these have drawn apart: S–Sn from 2.57 to 3.36 Å (×2)."}], "the_same_neutral_atoms_as_another_defect": {"lower_by_eV": {"HSE06": 0.85, "r²SCAN+rVV10": 0.83}, "method": "HSE06", "net_spin_μB": 0, "structure": "One Ni lies 0.18 Å beyond the sheet's outer plane of atoms, in line with a site of Sn along the normal, with 3 S at 2.18 Å and 1 Sn at 2.34 Å. Of the host's atoms, these have drawn apart: S–Sn from 2.56 to 3.13 Å and S–Sn from 2.56 to 3.14 Å (×2)."}, "run_times": ["r²SCAN+rVV10 single point in our DFT code (36 atoms): 12 s on 4 vCPUs (AMD EPYC).", "r²SCAN+rVV10 rough relaxations of the search, up to eight in turn, in our DFT code, 25 runs (37 atoms): 29 to 896 s each on 4 vCPUs (AMD EPYC, Intel Xeon).", "relaxations with a learned potential, and not DFT (37 atoms): 10 s on one shared H100.", "relaxations with the learned potential PET-MAD, and not DFT (37 atoms): 132 s on 16 vCPUs (AMD EPYC).", "r²SCAN+rVV10 single point in our DFT code, 5 runs (108 to 109 atoms): 27 to 132 s each on 16 vCPUs (AMD EPYC, Intel Xeon).", "r²SCAN+rVV10 relaxation in our DFT code, 13 runs (109 atoms): 49 to 357 s each on 16 vCPUs (AMD EPYC, AMD EPYC 9755, Intel Xeon).", "HSE06 single point in our DFT code (108 atoms): 14 s on one H100.", "HSE06 relaxation in our DFT code, 2 runs (109 atoms): 20 to 34 s each on one H100.", "HSE06 relaxation in our DFT code, 9 runs (109 atoms): 11 to 39 s each on one H200.", "r²SCAN+rVV10 search for a lower electronic state in our DFT code, 5 runs (109 atoms): 238 to 711 s each on 16 vCPUs (AMD EPYC, Intel Xeon).", "HSE06 search for a lower electronic state in our DFT code, 3 runs (109 atoms): 36 to 46 s each on one H200.", "HSE06 search for a lower electronic state in our DFT code (109 atoms): 51 s on one H100.", "screened hybrid single point in our DFT code (108 atoms): 26 s on one H200.", "screened hybrid single point with a search for a lower electronic state in our DFT code (109 atoms): 104 s on one H100.", "rev-vdW-DF2 single point in our DFT code (108 atoms): 23 s on 16 vCPUs (AMD EPYC).", "rev-vdW-DF2 relaxation with a search for a lower electronic state in our DFT code, 3 runs (109 atoms): 151 to 325 s each on 16 vCPUs (Intel Xeon).", "r²SCAN+rVV10 spin–orbit single point in our DFT code (108 atoms): 13 s on one H200.", "r²SCAN+rVV10 spin–orbit single point with a search for a lower electronic state in our DFT code (109 atoms): 34 s on one H100.", "r²SCAN+rVV10 single point in our DFT code (192 atoms): 11 s on one H200.", "r²SCAN+rVV10 relaxation in our DFT code (193 atoms): 27 s on one H100.", "screened hybrid single point with a search for a lower electronic state in our DFT code, 2 runs (109 atoms): 35 to 96 s each on one H200.", "r²SCAN+rVV10 spin–orbit single point with a search for a lower electronic state in our DFT code, 2 runs (109 atoms): 14 to 23 s each on one H200.", "r²SCAN+rVV10 relaxation in our DFT code, 2 runs (193 atoms): 15 to 20 s each on one H200."]}